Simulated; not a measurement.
{"step": "Co(EtCp)2* + H* → Co(EtCp)* + EtCpH*", "abbreviations": {"EtCpH": "1-ethylcyclopentadiene, C7H10", "EtCp": "ethylcyclopentadienyl, C7H9"}, "face": "Co(0001)", "about": "Part of a network of reactions for the thermal atomic layer deposition of Co on itself. The slab was cut from the crystal at rev-vdW-DF2's lattice (a = 2.478, c = 4.003 Å), and is 6.0 Å thick, with its lowest 50% of atoms held. It's a magnet in rev-vdW-DF2, with up to 1.7 μB on an atom, and the learned potentials that proposed its structures take no spin. In rev-vdW-DF2's tests of this slab with Cl, CO and an adatom, a finer k-mesh than the energies' moved an energy of adsorption by up to 0.02 eV (1.2%), a wider cell (where the site was the same) by 0.01 eV (0.7%), and more held layers by 0.02 eV (0.9%), where the percentages are of those energies' mean size. r²SCAN+rVV10 makes the clean slab a stronger magnet than rev-vdW-DF2 does (1.80 μB an atom against 1.67), and can stand apart on it: counted from CH₄ and H₂, it puts a C atom 0.67 eV higher, against at most 0.13 on the pure metals without spin.", "method": "Plane-wave PAW DFT in our DFT code. rev-vdW-DF2 made the structures and vibrations, from starts that learned potentials proposed, and r²SCAN+rVV10, optB88-vdW and RPBE are single points on those structures. optB88-vdW is close kin to rev-vdW-DF2, so their agreement shows little, and RPBE has no dispersion, so it binds large fragments too weakly. A star marks what is adsorbed. Each fragment is alone in its cell on a clean face, where a film that grows is crowded and rough. Energies are electronic, with no zero-point energy unless they say so. The slab is Co100, with its lowest 50 atoms held, in a cell of 1.33 nm² by 25 Å, with a dipole correction. Its k-mesh is 2×2 shifted for structures and 2×2 shifted for energies, which are extrapolated from a Gaussian smearing of 0.2 eV. Each energy had a search for lower electronic states. rev-vdW-DF2's also tested for a magnet, and the other methods have spin only where it found one. Wavenumbers are with the slab held still, so by the reduced mass the stretch of a bond to one of its atoms is too low, by up to about half where that atom is much the lighter. Reactants and products are each at their lowest found, and apart, from runs that aren't among those timed here. For a metal complex that any cycle doses, a whole silane, H2, O2, O3 and N2O, that is only among the forms in which it lands from the gas. Atoms count as bonded within 1.22 times the sum of their covalent radii plus 0.1 Å, and hollows of different stacking aren't told apart.", "search": "The learned potential PET-MAD began 192 scans, and refined the lowest, which it also tried at 72 other places. Another learned potential climbed from 32 copies of the lowest tops. DFT tried 3 of the lowest paths, and a lower one may exist. Moves between sites and conformers are taken to be faster than the step. One calculator jumped between all these structures, which is the likely cause of any warning on its trajectory's energy. This is a second and harder search, whose top is given in place of the first one's.", "known_errors": ["Against 15 barriers of small molecules on Ru, Rh, Ir and NiAl, derived from measurements (three are those of functionals that match molecular beams, one of them RPBE), the mean absolute error was 0.41 eV (46% of the mean size) in rev-vdW-DF2, 0.50 (55%) in r²SCAN+rVV10, 0.35 (39%) in optB88-vdW and 0.16 (18%) in RPBE. On average rev-vdW-DF2 put the 7 from the gas 0.56 eV (77%) too low, the 5 splittings on the surface 0.29 eV (31%) too low and the 3 recombinations 0.28 eV (22%) too high. In rev-vdW-DF2, 29 differences between them of over 0.2 eV (0.87 on average) were 58% off, and 86% had the right sign. So rev-vdW-DF2 missed our pass mark (0.2 eV and 25%, with differences under 50% off and 85% right in sign). RPBE met it. Trends between faces are barely tested. No measured case had a halogen, a precursor or a large ligand, or was on Mo or a silicide.", "In all 26 whole reactions that were checked against tabulated enthalpies (of metal halides, carbonyls and RuO₄), all four methods put the way from the gaseous precursor to the film too far uphill, by a mean 1.6 to 1.9 eV a molecule (47% to 57% of the mean size). Their spread doesn't show this error, and how it's shared among the steps is unknown.", "A random 162 steps were searched again on PET-MAD alone, about three times as hard and from another seed. In rev-vdW-DF2 its top was over 0.1 eV lower (about 14% of a typical barrier) in 24, and that much higher in 11. Only 10 of the lower ones were converged saddles that lead to the products, and those were at most 0.5 eV lower.", "As a test of the program alone, VASP made r²SCAN+rVV10 single points on the same structures for 1099 steps of smaller fragments without spin. Its barriers differed from our DFT code's by a mean 0.004 eV (0.6% of their mean size), and by at most 0.03."], "outcome": "On the lowest proposed path DFT couldn't converge this step's saddle, so the barrier is only an estimate, which may be too high or too low. The top is no stationary point: DFT relaxed it with its reacting coordinates held where PET-MAD's path was highest, and with springs on any other bond within the adsorbate that was about to part. Its distances from the slab were held too, as a first relaxation slid away from that point or was otherwise unsound. ", "reaction_energy_eV": {"rev-vdW-DF2": -0.71, "r²SCAN+rVV10": -0.83, "optB88-vdW": -0.73, "RPBE": -0.29, "range": "0.54 eV, 84% of their mean size (0.12 eV without RPBE)", "signs": "agree"}, "in_rev-vdW-DF2": {"apart": {"Co(EtCp)2*": "C to 1 Co (×2); C to 3 Co; H to 1 Co", "H*": "H to 3 Co", "Co(EtCp)*": "Co to 3 Co", "EtCpH*": "C to 1 Co (×3); C to 2 Co"}, "at_the_top": {"bonds_to_the_slab_Å": {"C25–Co(s)": [2.07], "C26–Co(s)": [2.1], "C28–Co(s)": [2.01], "C30–Co(s)": [2.16, 2.2, 2.29], "C32–Co(s)": [1.95], "H34–Co(s)": [1.7, 1.74, 1.77]}, "own_bonds_Å": {"C2–C6": 1.53, "Co1–C9": 2.02, "C6–C9": 1.5, "Co1–C10": 2.0, "C9–C10": 1.43, "Co1–C12": 2.07, "C10–C12": 1.43, "Co1–C14": 2.16, "C12–C14": 1.43, "Co1–C16": 2.11, "C9–C16": 1.45, "C14–C16": 1.43, "C18–C22": 1.52, "C22–C25": 1.52, "Co1–C26": 2.19, "C25–C26": 1.48, "Co1–C28": 1.97, "C26–C28": 1.48, "C28–C30": 1.51, "C25–C32": 1.48, "C30–C32": 1.48}, "bader_charge_e": -0.69, "bader_charges_e": {"Co1": 0.68, "C2": 0.03, "C6": 0.07, "C9": -0.09, "C10": -0.13, "C12": -0.12, "C14": -0.1, "C16": -0.11, "C18": 0.01, "C22": 0.05, "C25": -0.15, "C26": -0.25, "C28": -0.28, "C30": -0.25, "C32": -0.16}, "work_function_eV": {"clean": 5.22, "with_it": 3.91}, "d_band_centre_of_the_bonded_atoms_when_clean_eV": -1.39, "moment_of_the_cell_μB": {"clean": 165.6, "with_it": 163.8}, "largest_move_of_a_slab_atom_Å": 0.17, "wavenumbers_cm-1": "54i 37 40 48 53 61 75 84 97 115 158 171 184 211 222 229 266 281 285 314 349 376 396 425 452 493 507 547 565 573 622 687 734 744 759 762 775 784 792 798 807 829 834 844 861 880 923 934 942 956 967 969 1010 1030 1033 1034 1044 1048 1053 1099 1130 1174 1188 1192 1205 1216 1225 1236 1245 1296 1311 1320 1329 1353 1356 1362 1383 1406 1421 1422 1437 1438 1443 1458 2838 2857 2862 2899 2919 2934 2943 2963 2992 3003 3008 3012 3025 3046 3111 3125 3131 3146"}}, "notes": ["Co(EtCp)2* is taken as it lands from the gas, with no full bond from its Co to the slab. A form with one may be much lower, and may be the one in which it lands on another face.", "Whatever has over nine atoms other than H is in a wider cell than the rest. Each energy is taken against its own cell's clean slab."], "doubts": ["Some of these results are doubtful; see the notes after them."], "notes_on_the_results": {"doubts": ["The top changes the cell's moment by -1.8 μB in rev-vdW-DF2, but by +1.6 in r²SCAN+rVV10, so their magnetic states may differ."]}, "run_times": ["a search for a fragment's poses with the learned potential PET-MAD (133 atoms): 3,806 s on 16 vCPUs (AMD EPYC).", "a search for a step's saddles with the learned potential PET-MAD (134 atoms): 17,913 s on 16 vCPUs (Intel Xeon).", "rev-vdW-DF2 search for a saddle and its ends in our DFT code, with the learned potential PET-MAD choosing the steps (134 atoms): 16,313 s on 16 vCPUs (AMD EPYC).", "rev-vdW-DF2 relaxation of a slab in our DFT code (100 atoms): 225 s on 16 vCPUs (AMD EPYC).", "rev-vdW-DF2 single point on a slab in our DFT code, with a search for lower electronic states, 3 runs (100 to 134 atoms): 311 to 685 s each on 16 vCPUs (AMD EPYC, Intel Xeon).", "r²SCAN+rVV10 single point on a slab in our DFT code, with a search for lower electronic states, 2 runs (100 to 134 atoms): 785 to 836 s each on 16 vCPUs (AMD EPYC, Intel Xeon).", "optB88-vdW single point on a slab in our DFT code, with a search for lower electronic states, 2 runs (100 to 134 atoms): 289 to 361 s each on 16 vCPUs (AMD EPYC).", "RPBE single point on a slab in our DFT code, with a search for lower electronic states, 2 runs (100 to 134 atoms): 297 to 365 s each on 16 vCPUs (AMD EPYC).", "searches for saddles and their ends with a learned potential, and not DFT (134 atoms): 12 s on one shared H100.", "rev-vdW-DF2 relaxation of a held top in our DFT code, with the learned potential PET-MAD choosing the steps (134 atoms): 367 s on 16 vCPUs (AMD EPYC).", "rev-vdW-DF2 force constants of an adsorbate by finite differences in our DFT code, 6 runs (134 atoms): 2,002 to 3,395 s each on 16 vCPUs (AMD EPYC, Intel Xeon)."]}